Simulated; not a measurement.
{"material": "amorphous Ta₀.₈Hf₀.₂O₂.₄ on monolayer WSe₂", "family": "amorphous insulators on monolayer channels", "design": {"channel": "WSe2", "host": "Ta", "guest": "Hf", "share": 0.2, "nitrogen": 0}, "what": "one periodic stack of amorphous Ta₀.₈Hf₀.₂O₂.₄ and monolayer WSe₂, with two interfaces", "formula": "Hf7Ta28W12H8O88Se24", "method": "A stack is periodic, with one perfect trigonal prismatic sheet of 12 formula units between the two faces of a film of the insulator. The film was melted and quenched alone by the learned potential PET-MAD, with every mass set to 25 u, and four hydrogens on each face, which extra anions balance (two H₂O in an oxide). Restraints kept it within 21 Å, the anions apart, and each hydrogen on an anion near its face. That potential, with D3's dispersion, laid the sheet on the film and set the stack's height. Then r²SCAN+rVV10 relaxed its atoms for up to about eight steps at Γ, and r²SCAN at one other k-point lined up the sheet and the film's middle by the potentials at their atoms. The insulator's edges are medians over 6 cells of the glass alone, which PET-MAD quenched and r²SCAN relaxed. They are from PBE0 with 1/ε∞ of exact exchange, in one snapshot of PET-MAD's zero-point and 300 K vibrations. The sheet is cut from the 2H crystal, as r²SCAN+rVV10 relaxes that. Its edges are the free sheet's in HSE06, each moved as spin–orbit coupling moves r²SCAN's. The code is our DFT code, but for the crystal, the spin–orbit shifts and the glass's ε∞, which are VASP's.", "check_against_measurements": {"summary": "This method failed its check, against 20 barriers for holes by photoemission on MoS₂ and WS₂ of one or more layers. A change of insulator was 1.31 eV off (root mean square), where 0.5 was allowed and predicting no change gives 1.28. The values were 1.0 eV off, and the worst, one each of TiO₂ and ZnO, 2.5 eV. Three changes of channel on silica were 0.95 eV off, against 0.57. Six conduction edges by internal photoemission were from 0.4 eV too low to 1.4 eV too high. These figures are from before hydrogen was tethered to the anions in the melt. The channel's gap, which the barrier for electrons subtracts, is unchecked, as are the density, the permittivity and the bonds.", "properties": {}}, "caveats": ["The barriers rest on the dipoles of the film's faces, which the potential and the assumed amount of hydrogen set, and the standard errors leave that out. The potential feels no long-range field, and nothing keeps a film unpolarised. So a stack's barriers are for the film's middle, between faces whose own can differ by 2 eV. An insulator that is grown on a sheet may meet it quite differently, and its screening of the sheet's gap isn't included.", "A stack has a gap if r²SCAN gives it over 0.3 eV at its one k-point. The others are averaged in, and the mean is unsound if they are the majority.", "By our own rule, a cell is partly crystallised if its cations' strongest Bragg peak is over half a perfect crystal's. Glassy ones have 0.15 to 0.4 of it, and some lie between.", "The hybrid's gaps of these glasses can miss those of real films by about 2 eV either way. Silica's is 9.9 eV against a measured 8.9 (Afanas'ev and Stesmans, 2000).", "The quick quench leaves defects in some films, such as molecules of water, or silicon with under four anions."], "this_stack": {"electron_barrier_ev": 0.593, "hole_barrier_ev": 3.401, "r2scan_gap_at_one_k_point_ev": 1.988}, "mean_of_all_stacks": {"electron_barrier_ev": 0.631, "hole_barrier_ev": 3.361, "percent_with_a_gap": 100.0}, "partly_crystallised": false, "strongest_bragg_peak_of_the_cations": 0.319, "closest_pair_across_without_hydrogen": {"atoms": "Se–O", "angstrom": 2.97}, "hydrogens_on_no_anion": 0, "quench_ps": 14.1, "structure_from_learned_potential": {"lattice_angstrom": [[11.424, 0.0, 0.0], [-5.712, 9.894, 0.0], [0.0, 0.0, 25.742]], "sites_fractional": [["W", 0.1651, 0.6856, 0.0662], ["Se", 0.8322, 0.3529, 0.002], ["Se", 0.8327, 0.3523, 0.1315], ["W", 0.3318, 0.0193, 0.0664], ["Se", 0.9981, 0.6864, 0.0022], ["Se", 0.9998, 0.6866, 0.1314], ["W", 0.1656, 0.1864, 0.0665], ["Se", 0.8328, 0.8554, 0.0037], ["Se", 0.8322, 0.8534, 0.1315], ["W", 0.3311, 0.5186, 0.0654], ["Se", 0.9988, 0.1857, 0.0018], ["Se", 1.0, 0.1875, 0.1318], ["W", 0.4986, 0.8527, 0.0658], ["Se", 0.1646, 0.5191, 0.0011], ["Se", 0.1659, 0.5194, 0.1307], ["W", 0.4986, 0.3527, 0.0667], ["Se", 0.1652, 0.0193, 0.0018], ["Se", 0.1663, 0.0203, 0.1314], ["W", 0.6652, 0.6865, 0.0668], ["Se", 0.3325, 0.352, 0.0015], ["Se", 0.3321, 0.3536, 0.1309], ["W", 0.8327, 0.0214, 0.0674], ["Se", 0.4999, 0.6861, 0.0013], ["Se", 0.4961, 0.6852, 0.1297], ["W", 0.6662, 0.1858, 0.0668], ["Se", 0.3316, 0.8526, 0.0015], ["Se", 0.3321, 0.8524, 0.1306], ["W", 0.8334, 0.5194, 0.0672], ["Se", 0.4997, 0.1864, 0.0024], ["Se", 0.4987, 0.1858, 0.131], ["W", 0.9997, 0.8537, 0.067], ["Se", 0.6673, 0.5198, 0.0032], ["Se", 0.6654, 0.5196, 0.1313], ["W", 0.999, 0.3526, 0.0664], ["Se", 0.6667, 0.02, 0.0019], ["Se", 0.664, 0.0183, 0.1314], ["O", 0.2397, 0.9078, 0.8106], ["Hf", 0.748, 0.4951, 0.3217], ["Ta", 0.983, 0.1602, 0.5345], ["O", 0.908, 0.291, 0.5348], ["O", 0.5308, 0.2642, 0.5256], ["Ta", 0.6888, 0.2513, 0.546], ["O", 0.2724, 0.4537, 0.7523], ["O", 0.3573, 0.5201, 0.4598], ["O", 0.9752, 0.8941, 0.2975], ["O", 0.7873, 0.3444, 0.7544], ["Ta", 0.0712, 0.8726, 0.5068], ["O", 0.3512, 0.2047, 0.886], ["O", 0.5121, 0.798, 0.3095], ["O", 0.5294, 0.6298, 0.3746], ["O", 0.7728, 0.997, 0.5618], ["O", 0.6272, 0.5466, 0.2918], ["O", 0.0621, 0.857, 0.5848], ["O", 0.7627, 0.7528, 0.4393], ["O", 0.7844, 0.5588, 0.8233], ["O", 0.8527, 0.7586, 0.5338], ["O", 0.9875, 0.9971, 0.5168], ["O", 0.6864, 0.8175, 0.7325], ["Ta", 0.5771, 0.3215, 0.4409], ["O", 0.405, 0.4095, 0.5621], ["Ta", 0.5428, 0.6237, 0.4475], ["O", 0.2758, 0.2238, 0.3318], ["Ta", 0.222, 0.9768, 0.6302], ["O", 0.1237, 0.5237, 0.4899], ["O", 0.0712, 0.2842, 0.2905], ["Ta", 0.8874, 0.8229, 0.3836], ["O", 0.8189, 0.4426, 0.5712], ["Ta", 0.8753, 0.6607, 0.592], ["Ta", 0.3403, 0.9489, 0.431], ["O", 0.0445, 0.1836, 0.6001], ["O", 0.3378, 0.2494, 0.7889], ["O", 0.5392, 0.5066, 0.8958], ["Hf", 0.3904, 0.0945, 0.8287], ["O", 0.2604, 0.4049, 0.8598], ["O", 0.0207, 0.6726, 0.7589], ["O", 0.5012, 0.121, 0.7661], ["O", 0.6608, 0.1092, 0.5007], ["O", 0.6392, 0.7817, 0.624], ["O", 0.4884, 0.8783, 0.6525], ["O", 0.408, 0.8666, 0.75], ["O", 0.9275, 0.8584, 0.756], ["O", 0.4894, 0.1205, 0.4368], ["Ta", 0.691, 0.436, 0.7639], ["O", 0.7627, 0.601, 0.7214], ["O", 0.2059, 0.0583, 0.4733], ["Hf", 0.0471, 0.1464, 0.6782], ["O", 0.0017, 0.8089, 0.4419], ["O", 0.9679, 0.6452, 0.6503], ["Hf", 0.599, 0.8844, 0.3767], ["O", 0.8292, 0.4336, 0.2708], ["Ta", 0.8293, 0.9409, 0.7877], ["O", 0.029, 0.012, 0.3888], ["O", 0.9311, 0.9824, 0.8527], ["Ta", 0.2159, 0.7661, 0.7659], ["O", 0.9695, 0.278, 0.6911], ["O", 0.5513, 0.3488, 0.717], ["O", 0.2363, 0.656, 0.7023], ["O", 0.205, 0.4985, 0.3728], ["O", 0.1286, 0.554, 0.6013], ["O", 0.2659, 0.8398, 0.6073], ["O", 0.4111, 0.8545, 0.4009], ["Ta", 0.1627, 0.4239, 0.439], ["O", 0.6321, 0.3534, 0.372], ["O", 0.2373, 0.8608, 0.4907], ["Ta", 0.4054, 0.3635, 0.85], ["Ta", 0.5291, 0.6453, 0.2961], ["O", 0.7536, 0.0577, 0.7907], ["O", 0.2699, 0.1056, 0.5769], ["O", 0.8519, 0.0677, 0.4674], ["Ta", 0.1776, 0.4552, 0.8073], ["Ta", 0.2964, 0.7091, 0.6363], ["Ta", 0.7896, 0.1842, 0.4433], ["O", 0.4861, 0.0486, 0.8798], ["O", 0.6818, 0.5723, 0.6051], ["O", 0.8233, 0.7297, 0.905], ["Hf", 0.7695, 0.8666, 0.5053], ["O", 0.966, 0.3227, 0.4266], ["Ta", 0.6859, 0.7021, 0.6839], ["Ta", 0.497, 0.022, 0.7087], ["O", 0.6035, 0.4956, 0.4575], ["O", 0.3826, 0.6304, 0.5989], ["O", 0.0019, 0.6568, 0.5328], ["Ta", 0.515, 0.5796, 0.5889], ["O", 0.6226, 0.7297, 0.2328], ["O", 0.5754, 0.3148, 0.8311], ["O", 0.994, 0.3364, 0.8005], ["O", 0.1852, 0.8589, 0.7034], ["O", 0.8763, 0.6671, 0.3534], ["O", 0.6864, 0.0978, 0.6969], ["O", 0.6939, 0.7857, 0.8298], ["O", 0.6996, 0.0874, 0.3847], ["Ta", 0.8567, 0.2184, 0.7475], ["O", 0.3805, 0.2729, 0.4406], ["O", 0.972, 0.1104, 0.7535], ["Ta", 0.0119, 0.4999, 0.5471], ["O", 0.2109, 0.6308, 0.815], ["Hf", 0.3927, 0.3786, 0.7231], ["O", 0.8604, 0.7813, 0.6507], ["O", 0.8402, 0.0142, 0.6618], ["Ta", 0.6871, 0.9788, 0.6291], ["O", 0.7596, 0.8627, 0.3525], ["O", 0.5032, 0.5487, 0.673], ["Hf", 0.3257, 0.2391, 0.5204], ["Ta", 0.6875, 0.6311, 0.8546], ["Ta", 0.988, 0.7746, 0.7075], ["O", 0.7458, 0.3358, 0.4651], ["O", 0.538, 0.5013, 0.7947], ["O", 0.2473, 0.2613, 0.6788], ["O", 0.5913, 0.6793, 0.5259], ["O", 0.5964, 0.8199, 0.4518], ["O", 0.1539, 0.279, 0.5026], ["O", 0.3557, 0.5006, 0.2834], ["O", 0.4006, 0.0712, 0.6625], ["Ta", 0.2136, 0.1312, 0.3974], ["O", 0.2541, 0.9889, 0.3772], ["O", 0.0874, 0.9861, 0.6722], ["Ta", 0.2172, 0.3603, 0.3276], ["O", 0.6629, 0.1376, 0.6009], ["O", 0.1623, 0.2741, 0.4013], ["H", 0.9765, 0.9789, 0.2932], ["H", 0.8848, 0.393, 0.2674], ["H", 0.0687, 0.9169, 0.2948], ["H", 0.6731, 0.6915, 0.2177], ["H", 0.6324, 0.319, 0.8595], ["H", 0.0234, 0.0547, 0.8515], ["H", 0.4832, 0.0575, 0.9168], ["H", 0.8811, 0.8253, 0.8966]]}, "structure_after_r2scan": {"lattice_angstrom": [[11.424, 0.0, 0.0], [-5.712, 9.894, 0.0], [0.0, 0.0, 25.742]], "sites_fractional": [["W", 0.167, 0.736, 0.0668], ["Se", 0.8335, 0.4029, 0.0019], ["Se", 0.8341, 0.4015, 0.1316], ["W", 0.3335, 0.0691, 0.0668], ["Se", 0.0005, 0.7359, 0.0022], ["Se", 0.0012, 0.7363, 0.1322], ["W", 0.1666, 0.2358, 0.0671], ["Se", 0.8335, 0.903, 0.0024], ["Se", 0.8333, 0.9029, 0.1321], ["W", 0.3334, 0.5689, 0.0663], ["Se", 0.0006, 0.2355, 0.0018], ["Se", 0.0002, 0.236, 0.132], ["W", 0.4994, 0.9024, 0.0659], ["Se", 0.1666, 0.5692, 0.0017], ["Se", 0.1672, 0.5688, 0.1314], ["W", 0.4991, 0.4011, 0.0675], ["Se", 0.1663, 0.0688, 0.0021], ["Se", 0.167, 0.0692, 0.1319], ["W", 0.6665, 0.7365, 0.0671], ["Se", 0.3334, 0.4012, 0.0021], ["Se", 0.3331, 0.4031, 0.1321], ["W", 0.834, 0.0696, 0.067], ["Se", 0.5004, 0.7353, 0.0012], ["Se", 0.4982, 0.7367, 0.1307], ["W", 0.6665, 0.2358, 0.0668], ["Se", 0.3323, 0.9025, 0.0015], ["Se", 0.3341, 0.9025, 0.1315], ["W", 0.8352, 0.5695, 0.0674], ["Se", 0.5002, 0.2362, 0.002], ["Se", 0.4999, 0.2348, 0.1321], ["W", 1.0, 0.9022, 0.0672], ["Se", 0.667, 0.5683, 0.0038], ["Se", 0.6675, 0.5688, 0.1316], ["W", 0.0004, 0.4019, 0.0666], ["Se", 0.6676, 0.0699, 0.0017], ["Se", 0.6658, 0.0682, 0.1313], ["O", 0.2427, 0.9054, 0.8087], ["Hf", 0.7422, 0.4806, 0.3213], ["Ta", 0.9836, 0.1448, 0.5356], ["O", 0.9113, 0.2763, 0.537], ["O", 0.5329, 0.2529, 0.5264], ["Ta", 0.6888, 0.2374, 0.5475], ["O", 0.2839, 0.452, 0.7521], ["O", 0.3566, 0.5002, 0.4616], ["O", 0.968, 0.8706, 0.2973], ["O", 0.7922, 0.337, 0.754], ["Ta", 0.0727, 0.8595, 0.5076], ["O", 0.3541, 0.194, 0.8855], ["O", 0.5115, 0.7867, 0.3094], ["O", 0.5235, 0.6253, 0.3769], ["O", 0.7751, 0.9832, 0.5636], ["O", 0.6147, 0.5316, 0.2988], ["O", 0.0663, 0.8441, 0.5848], ["O", 0.763, 0.7385, 0.4411], ["O", 0.7877, 0.5527, 0.823], ["O", 0.8539, 0.7434, 0.534], ["O", 0.9879, 0.9819, 0.5171], ["O", 0.656, 0.8133, 0.7323], ["Ta", 0.5799, 0.3087, 0.4417], ["O", 0.4039, 0.3964, 0.5645], ["Ta", 0.5415, 0.6101, 0.4494], ["O", 0.2749, 0.2089, 0.3325], ["Ta", 0.2244, 0.9637, 0.63], ["O", 0.1267, 0.5115, 0.4904], ["O", 0.0596, 0.2563, 0.294], ["Ta", 0.8871, 0.8071, 0.3849], ["O", 0.8227, 0.427, 0.5724], ["Ta", 0.8695, 0.6397, 0.5902], ["Ta", 0.3426, 0.9364, 0.4333], ["O", 0.0452, 0.1634, 0.6011], ["O", 0.3438, 0.2399, 0.7886], ["O", 0.5449, 0.4942, 0.8955], ["Hf", 0.3994, 0.0871, 0.8297], ["O", 0.268, 0.4, 0.8591], ["O", 0.0194, 0.6757, 0.7604], ["O", 0.509, 0.1139, 0.7656], ["O", 0.6626, 0.0942, 0.5031], ["O", 0.6413, 0.7668, 0.6253], ["O", 0.4907, 0.8671, 0.6526], ["O", 0.4069, 0.8582, 0.7487], ["O", 0.8808, 0.8287, 0.7415], ["O", 0.4931, 0.1071, 0.4393], ["Ta", 0.6936, 0.4282, 0.7636], ["O", 0.7617, 0.5849, 0.7191], ["O", 0.2071, 0.0451, 0.4742], ["Hf", 0.0472, 0.1316, 0.6794], ["O", 0.0025, 0.7927, 0.443], ["O", 0.9665, 0.6299, 0.6509], ["Hf", 0.5959, 0.8638, 0.3777], ["O", 0.8176, 0.43, 0.266], ["Ta", 0.8093, 0.9256, 0.7848], ["O", 0.0307, 0.9952, 0.3891], ["O", 0.9262, 0.9583, 0.8455], ["Ta", 0.2159, 0.7609, 0.7659], ["O", 0.97, 0.2633, 0.6897], ["O", 0.5538, 0.335, 0.7169], ["O", 0.2328, 0.6441, 0.7032], ["O", 0.2007, 0.4798, 0.3746], ["O", 0.1317, 0.5437, 0.6018], ["O", 0.2725, 0.8312, 0.6068], ["O", 0.4109, 0.8397, 0.4033], ["Ta", 0.1624, 0.407, 0.4407], ["O", 0.6372, 0.3366, 0.3731], ["O", 0.2389, 0.8487, 0.4931], ["Ta", 0.4089, 0.3532, 0.8506], ["Ta", 0.5156, 0.6269, 0.2961], ["O", 0.7513, 0.0547, 0.7924], ["O", 0.2725, 0.0959, 0.5777], ["O", 0.8517, 0.052, 0.4695], ["Ta", 0.1879, 0.4531, 0.8069], ["Ta", 0.2973, 0.6971, 0.6378], ["Ta", 0.7874, 0.1663, 0.4447], ["O", 0.488, 0.0292, 0.8767], ["O", 0.679, 0.5448, 0.5984], ["O", 0.8235, 0.7308, 0.9054], ["Hf", 0.7679, 0.8515, 0.5067], ["O", 0.9652, 0.304, 0.4293], ["Ta", 0.6969, 0.7095, 0.6892], ["Ta", 0.5029, 0.0145, 0.7088], ["O", 0.6045, 0.4829, 0.4569], ["O", 0.3834, 0.613, 0.6049], ["O", 0.0012, 0.6403, 0.5332], ["Ta", 0.5187, 0.5654, 0.5923], ["O", 0.6011, 0.6974, 0.2313], ["O", 0.5803, 0.304, 0.832], ["O", 0.0056, 0.3299, 0.7979], ["O", 0.183, 0.8435, 0.7004], ["O", 0.8701, 0.6476, 0.3555], ["O", 0.6931, 0.0861, 0.6968], ["O", 0.6854, 0.7701, 0.828], ["O", 0.697, 0.0673, 0.3868], ["Ta", 0.8627, 0.2132, 0.7479], ["O", 0.3835, 0.2583, 0.4411], ["O", 0.964, 0.0924, 0.753], ["Ta", 0.015, 0.4854, 0.5476], ["O", 0.2144, 0.6273, 0.8138], ["Hf", 0.3988, 0.3693, 0.7239], ["O", 0.855, 0.7613, 0.6453], ["O", 0.8403, 0.9906, 0.663], ["Ta", 0.6887, 0.9649, 0.6307], ["O", 0.7619, 0.8507, 0.355], ["O", 0.5218, 0.5437, 0.6751], ["Hf", 0.3289, 0.2288, 0.5212], ["Ta", 0.6921, 0.6238, 0.8559], ["Ta", 0.9848, 0.7593, 0.703], ["O", 0.7471, 0.3206, 0.4676], ["O", 0.5424, 0.4883, 0.7941], ["O", 0.2474, 0.2473, 0.6821], ["O", 0.5896, 0.665, 0.5279], ["O", 0.5973, 0.8062, 0.4543], ["O", 0.1544, 0.2638, 0.504], ["O", 0.3422, 0.4817, 0.2843], ["O", 0.4016, 0.0599, 0.6635], ["Ta", 0.2151, 0.1157, 0.3978], ["O", 0.2595, 0.9767, 0.3785], ["O", 0.0844, 0.9687, 0.6727], ["Ta", 0.2085, 0.3386, 0.3286], ["O", 0.6637, 0.1235, 0.6023], ["O", 0.1623, 0.2568, 0.4035], ["H", 0.9635, 0.9514, 0.2898], ["H", 0.8609, 0.4052, 0.24], ["H", 0.0605, 0.8944, 0.2905], ["H", 0.6475, 0.6576, 0.2137], ["H", 0.6384, 0.3127, 0.8607], ["H", 0.0181, 0.0319, 0.8433], ["H", 0.5432, 0.0157, 0.9012], ["H", 0.8787, 0.8264, 0.8954]]}, "definitions": "The barrier for holes is the channel's valence edge less the insulator's, and that for electrons is the insulator's conduction edge less the channel's. By our own rule, the glass's valence edge passes over one filled level for every 20 anions, which in oxides usually puts it 0.2 to 0.7 eV under the highest, and with nitrogen can put it further. Its conduction edge passes over up to as many empty levels that are spread over fewer than ten atoms.", "run_times": ["r²SCAN and HSE06 on the channel in our DFT code, 2 runs (3 to 12 atoms): 24 to 45 s each on 16 vCPUs (AMD EPYC, Intel Xeon).", "melt, quench and vibrations of the glass with PET-MAD, 6 runs (102 atoms): 1,448 to 2,273 s each on 4 vCPUs (AMD EPYC).", "r²SCAN relaxation of the glass in our DFT code, 6 runs (102 atoms): 154 to 651 s each on 16 vCPUs (AMD EPYC, Intel Xeon).", "levels of the glass in our DFT code, once with HSE06 and twice with dielectric-dependent PBE0, 6 runs (102 atoms): 283 to 591 s each on 16 vCPUs (AMD EPYC, Intel Xeon).", "melt and quench of the film with PET-MAD, 16 runs (131 atoms): 1,069 to 2,166 s each on 4 vCPUs (AMD EPYC, Intel Xeon).", "relaxation of the sheet on the film with PET-MAD and D3, 16 runs (167 atoms): 312 to 773 s each on 4 vCPUs (AMD EPYC, Intel Xeon).", "r²SCAN+rVV10 relaxation of the stack in our DFT code, 16 runs (167 atoms): 87 to 355 s each on 16 vCPUs (AMD EPYC, Intel Xeon)."]}